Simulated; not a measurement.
{"series": "Responses to fields and strains: Wurtzites with 8 Y on cation sites, in a cell of 48 formula units, as a film at +2% strain", "what_changes": "the host", "about": "These values are gathered from the members' own records, and the series may have further members that aren't given here. A pair of members is compared in the methods that have both. The methods disagree on it if two put it in opposite orders, each by more than any stated margin, and it's otherwise too close to tell if one is within that margin. Signs are counted likewise. A percentage is null where the mean size is within the margin. Agreement between methods doesn't show that they're right.", "quantities": [{"quantity": "the wurtzite phase's static permittivity along c", "methods_and_checks": [{"for": ["AlN", "Al0.75Sc0.25N", "Al0.67Sc0.33N"], "about": "DFT, for one domain at 0 K, from structures that the learned potential PET-MAD proposed. Each functional has its own relaxations. Against measurements, the static permittivity of stress-free cells in r²SCAN+rVV10 had errors of −35 to +15% (9 values) in AlN and its alloys."}, {"for": ["GaN"], "about": "DFT, for one domain at 0 K, from structures that the learned potential PET-MAD proposed. Each functional has its own relaxations. Against measurements, the static permittivity of stress-free cells in r²SCAN+rVV10 had errors of +0 to +1% (2 values) in GaN."}], "members": [{"member": "AlN", "r²SCAN+rVV10": 11.93, "r²SCAN": 11.97, "PBEsol": 12.89, "LDA": 12.56}, {"member": "GaN", "r²SCAN+rVV10": 13.33, "r²SCAN": 13.42, "PBEsol": 14.23, "LDA": 13.72}, {"member": "Al0.75Sc0.25N", "r²SCAN+rVV10": 16.03, "r²SCAN": 16.0, "PBEsol": 17.71, "LDA": 17.51}, {"member": "Al0.67Sc0.33N", "r²SCAN+rVV10": 18.51, "r²SCAN": 18.23, "PBEsol": 21.27, "LDA": 21.84}], "agreement": {"margin": 0.05, "all methods": {"on_each_member's_sign": {"agree": 4, "disagree": 0}, "on_each_pair's_order": {"agree": 6, "disagree": 0}}, "r²SCAN against r²SCAN+rVV10": {"on_each_member's_sign": {"agree": 4, "disagree": 0}, "on_each_pair's_order": {"agree": 6, "disagree": 0}, "mean_difference": -0.045, "mean_absolute_difference_as_percent_of_the_mean_size": 0.7, "mean_absolute_difference_in_changes_between_members_as_percent_of_their_mean_size": 5.3}, "PBEsol against r²SCAN+rVV10": {"on_each_member's_sign": {"agree": 4, "disagree": 0}, "on_each_pair's_order": {"agree": 6, "disagree": 0}, "mean_difference": 1.57, "mean_absolute_difference_as_percent_of_the_mean_size": 10.5, "mean_absolute_difference_in_changes_between_members_as_percent_of_their_mean_size": 28.1}, "LDA against r²SCAN+rVV10": {"on_each_member's_sign": {"agree": 4, "disagree": 0}, "on_each_pair's_order": {"agree": 6, "disagree": 0}, "mean_difference": 1.46, "mean_absolute_difference_as_percent_of_the_mean_size": 9.7, "mean_absolute_difference_in_changes_between_members_as_percent_of_their_mean_size": 43.1}}}, {"quantity": "the wurtzite phase's e33, in C/m²", "methods_and_checks": [{"for": ["AlN", "Al0.75Sc0.25N", "Al0.67Sc0.33N"], "about": "DFT, for one domain at 0 K, from structures that the learned potential PET-MAD proposed. Each functional has its own relaxations. Against measurements, the constants e of stress-free cells in r²SCAN+rVV10 had errors of −13 to +24% (14 values) in AlN and its alloys."}, {"for": ["GaN"], "about": "DFT, for one domain at 0 K, from structures that the learned potential PET-MAD proposed. Each functional has its own relaxations. This quantity wasn't checked against measurements in GaN."}], "members": [{"member": "AlN", "r²SCAN+rVV10": 2.15, "r²SCAN": 2.09, "PBEsol": 2.32, "LDA": 2.39}, {"member": "GaN", "r²SCAN+rVV10": 1.73, "r²SCAN": 1.67, "PBEsol": 1.76, "LDA": 1.84}, {"member": "Al0.75Sc0.25N", "r²SCAN+rVV10": 3.08, "r²SCAN": 2.99, "PBEsol": 3.42, "LDA": 3.57}, {"member": "Al0.67Sc0.33N", "r²SCAN+rVV10": 3.54, "r²SCAN": 3.4, "PBEsol": 3.99, "LDA": 4.24}], "agreement": {"margin": 0.015, "all methods": {"on_each_member's_sign": {"agree": 4, "disagree": 0}, "on_each_pair's_order": {"agree": 6, "disagree": 0}}, "r²SCAN against r²SCAN+rVV10": {"on_each_member's_sign": {"agree": 4, "disagree": 0}, "on_each_pair's_order": {"agree": 6, "disagree": 0}, "mean_difference": -0.0875, "mean_absolute_difference_as_percent_of_the_mean_size": 3.3, "mean_absolute_difference_in_changes_between_members_as_percent_of_their_mean_size": 4.2}, "PBEsol against r²SCAN+rVV10": {"on_each_member's_sign": {"agree": 4, "disagree": 0}, "on_each_pair's_order": {"agree": 6, "disagree": 0}, "mean_difference": 0.247, "mean_absolute_difference_as_percent_of_the_mean_size": 9.4, "mean_absolute_difference_in_changes_between_members_as_percent_of_their_mean_size": 22.5}, "LDA against r²SCAN+rVV10": {"on_each_member's_sign": {"agree": 4, "disagree": 0}, "on_each_pair's_order": {"agree": 6, "disagree": 0}, "mean_difference": 0.385, "mean_absolute_difference_as_percent_of_the_mean_size": 14.7, "mean_absolute_difference_in_changes_between_members_as_percent_of_their_mean_size": 31.8}}}, {"quantity": "the wurtzite phase's d33 with its plane clamped, in pm/V", "methods_and_checks": [{"for": ["AlN", "Al0.75Sc0.25N", "Al0.67Sc0.33N"], "about": "DFT, for one domain at 0 K, from structures that the learned potential PET-MAD proposed. Each functional has its own relaxations. Against measurements, the constants d of stress-free cells in r²SCAN+rVV10 had errors of −22 to +28% (9 values) in AlN and its alloys."}, {"for": ["GaN"], "about": "DFT, for one domain at 0 K, from structures that the learned potential PET-MAD proposed. Each functional has its own relaxations. This quantity wasn't checked against measurements in GaN."}], "members": [{"member": "AlN", "r²SCAN+rVV10": 8.34, "r²SCAN": 8.13, "PBEsol": 10.03, "LDA": 9.85}, {"member": "GaN", "r²SCAN+rVV10": 6.73, "r²SCAN": 6.54, "PBEsol": 7.37, "LDA": 7.2}, {"member": "Al0.75Sc0.25N", "r²SCAN+rVV10": 18.36, "r²SCAN": 17.67, "PBEsol": 23.79, "LDA": 24.02}, {"member": "Al0.67Sc0.33N", "r²SCAN+rVV10": 24.19, "r²SCAN": 22.96, "PBEsol": 31.79, "LDA": 32.14}], "agreement": {"margin": 0.05, "all methods": {"on_each_member's_sign": {"agree": 4, "disagree": 0}, "on_each_pair's_order": {"agree": 6, "disagree": 0}}, "r²SCAN against r²SCAN+rVV10": {"on_each_member's_sign": {"agree": 4, "disagree": 0}, "on_each_pair's_order": {"agree": 6, "disagree": 0}, "mean_difference": -0.58, "mean_absolute_difference_as_percent_of_the_mean_size": 4.0, "mean_absolute_difference_in_changes_between_members_as_percent_of_their_mean_size": 5.8}, "PBEsol against r²SCAN+rVV10": {"on_each_member's_sign": {"agree": 4, "disagree": 0}, "on_each_pair's_order": {"agree": 6, "disagree": 0}, "mean_difference": 3.84, "mean_absolute_difference_as_percent_of_the_mean_size": 26.7, "mean_absolute_difference_in_changes_between_members_as_percent_of_their_mean_size": 39.5}, "LDA against r²SCAN+rVV10": {"on_each_member's_sign": {"agree": 4, "disagree": 0}, "on_each_pair's_order": {"agree": 6, "disagree": 0}, "mean_difference": 3.9, "mean_absolute_difference_as_percent_of_the_mean_size": 27.1, "mean_absolute_difference_in_changes_between_members_as_percent_of_their_mean_size": 42.6}}}, {"quantity": "the wurtzite phase's thickness coupling kt², in %", "methods_and_checks": [{"for": ["AlN", "Al0.75Sc0.25N", "Al0.67Sc0.33N"], "about": "DFT, for one domain at 0 K, from structures that the learned potential PET-MAD proposed. Each functional has its own relaxations. Against measurements, the coupling of stress-free cells in r²SCAN+rVV10 had errors of −4 to +94% (7 values) in AlN and its alloys."}, {"for": ["GaN"], "about": "DFT, for one domain at 0 K, from structures that the learned potential PET-MAD proposed. Each functional has its own relaxations. This quantity wasn't checked against measurements in GaN."}], "members": [{"member": "AlN", "r²SCAN+rVV10": 14.5, "r²SCAN": 13.9, "PBEsol": 16.9, "LDA": 17.4}, {"member": "GaN", "r²SCAN+rVV10": 9.0, "r²SCAN": 8.4, "PBEsol": 9.4, "LDA": 9.8}, {"member": "Al0.75Sc0.25N", "r²SCAN+rVV10": 28.5, "r²SCAN": 27.1, "PBEsol": 34.1, "LDA": 35.6}, {"member": "Al0.67Sc0.33N", "r²SCAN+rVV10": 34.3, "r²SCAN": 32.6, "PBEsol": 40.3, "LDA": 41.3}], "agreement": {"margin": 0.15, "all methods": {"on_each_member's_sign": {"agree": 4, "disagree": 0}, "on_each_pair's_order": {"agree": 6, "disagree": 0}}, "r²SCAN against r²SCAN+rVV10": {"on_each_member's_sign": {"agree": 4, "disagree": 0}, "on_each_pair's_order": {"agree": 6, "disagree": 0}, "mean_difference": -1.07, "mean_absolute_difference_as_percent_of_the_mean_size": 5.0, "mean_absolute_difference_in_changes_between_members_as_percent_of_their_mean_size": 4.6}, "PBEsol against r²SCAN+rVV10": {"on_each_member's_sign": {"agree": 4, "disagree": 0}, "on_each_pair's_order": {"agree": 6, "disagree": 0}, "mean_difference": 3.6, "mean_absolute_difference_as_percent_of_the_mean_size": 16.7, "mean_absolute_difference_in_changes_between_members_as_percent_of_their_mean_size": 22.2}, "LDA against r²SCAN+rVV10": {"on_each_member's_sign": {"agree": 4, "disagree": 0}, "on_each_pair's_order": {"agree": 6, "disagree": 0}, "mean_difference": 4.45, "mean_absolute_difference_as_percent_of_the_mean_size": 20.6, "mean_absolute_difference_in_changes_between_members_as_percent_of_their_mean_size": 25.6}}}, {"quantity": "the wurtzite phase's C33, in GPa", "methods_and_checks": [{"for": ["AlN", "Al0.75Sc0.25N", "Al0.67Sc0.33N"], "about": "DFT, for one domain at 0 K, from structures that the learned potential PET-MAD proposed. Each functional has its own relaxations. Against measurements, the stiffness of stress-free cells in r²SCAN+rVV10 had errors of −16 to +14% (19 values) in AlN and its alloys."}, {"for": ["GaN"], "about": "DFT, for one domain at 0 K, from structures that the learned potential PET-MAD proposed. Each functional has its own relaxations. Against measurements, the stiffness of stress-free cells in r²SCAN+rVV10 had errors of −2 to +5% (5 values) in GaN."}], "members": [{"member": "AlN", "r²SCAN+rVV10": 258.0, "r²SCAN": 258.0, "PBEsol": 231.0, "LDA": 242.0}, {"member": "GaN", "r²SCAN+rVV10": 257.0, "r²SCAN": 255.0, "PBEsol": 240.0, "LDA": 256.0}, {"member": "Al0.75Sc0.25N", "r²SCAN+rVV10": 168.0, "r²SCAN": 169.0, "PBEsol": 144.0, "LDA": 149.0}, {"member": "Al0.67Sc0.33N", "r²SCAN+rVV10": 146.0, "r²SCAN": 148.0, "PBEsol": 126.0, "LDA": 132.0}], "agreement": {"margin": 1.5, "all methods": {"on_each_member's_sign": {"agree": 4, "disagree": 0}, "on_each_pair's_order": {"agree": 5, "disagree": 1}}, "r²SCAN against r²SCAN+rVV10": {"on_each_member's_sign": {"agree": 4, "disagree": 0}, "on_each_pair's_order": {"agree": 5, "disagree": 0, "too_close_to_tell": 1}, "mean_difference": 0.25, "mean_absolute_difference_as_percent_of_the_mean_size": 0.6, "mean_absolute_difference_in_changes_between_members_as_percent_of_their_mean_size": 3.1}, "PBEsol against r²SCAN+rVV10": {"on_each_member's_sign": {"agree": 4, "disagree": 0}, "on_each_pair's_order": {"agree": 5, "disagree": 0, "too_close_to_tell": 1}, "mean_difference": -22.0, "mean_absolute_difference_as_percent_of_the_mean_size": 10.6, "mean_absolute_difference_in_changes_between_members_as_percent_of_their_mean_size": 8.0}, "LDA against r²SCAN+rVV10": {"on_each_member's_sign": {"agree": 4, "disagree": 0}, "on_each_pair's_order": {"agree": 5, "disagree": 0, "too_close_to_tell": 1}, "mean_difference": -12.5, "mean_absolute_difference_as_percent_of_the_mean_size": 6.0, "mean_absolute_difference_in_changes_between_members_as_percent_of_their_mean_size": 13.2}}}]}